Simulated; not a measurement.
{"formula": "MgAg6In", "space_group": "P4/mmm", "property": "electric field gradients and quadrupole couplings", "method": {"name": "r²SCAN", "program": "dft", "known_error": "In our tests on 74 crystals, 83 quadrupole couplings of various elements lay typically 10% from the measured ones, and within 25% four times in five, though small ones can be far off."}, "notes": ["The gradients are for atoms at rest. Vzz is the tensor's principal value of largest size. A coupling is the size of eQVzz/h, for the isotope's tabulated quadrupole moment Q (Stone, IAEA, INDC(NDS)-0833, 2021). A site's number counts its element's sites in the structure's order.", "Spin–orbit coupling is left out, which can move the gradients at and beside In. In our tests it moved some heavy elements' by next to nothing, and Bi's in Bi₂Se₃ by over half."], "caution": "Some of these results are doubtful; see the notes after them.", "structure": {"cell": {"a": 5.853, "c": 4.18}, "sites": [["Mg", "1a", 0, 0, 0], ["Ag", "2f", 0, 0.5, 0], ["Ag", "4k", 0.2465, 0.2465, 0.5], ["In", "1c", 0.5, 0.5, 0]], "relaxed_in": "r²SCAN", "starting_structure": "a calculated one from the Alexandria database"}, "values": {"sites": {"Mg": {"Vzz_1e21_V_per_m2": -0.45, "asymmetry": 0.0, "isotope": "25Mg", "quadrupole_coupling_size_MHz": 2.14, "highest_NQR_line_MHz": 0.643}, "Ag1": {"Vzz_1e21_V_per_m2": 3.56, "asymmetry": 0.92}, "Ag2": {"Vzz_1e21_V_per_m2": -3.05, "asymmetry": 0.23}, "In": {"Vzz_1e21_V_per_m2": 2.56, "asymmetry": 0.0, "Vzz_axis": "along c", "isotope": "115In", "quadrupole_coupling_size_MHz": 47.8, "highest_NQR_line_MHz": 7.97}}}, "ground_state": {"method": "r²SCAN", "program": "dft", "energy_above_hull_meV_per_atom": 4, "magnetic_order": "none"}, "notes_on_the_results": {"notes": ["By Löwdin's projections, In's p orbital along the axis of Vzz holds 0.90 electrons, and the two across it 0.99 each on average. These counts move charge from anions to cations, so they compare only between sites with like neighbours, and to about 0.03 electron. In our tests an imbalance of under 0.2 electron followed the gradient poorly.", "At Mg, Ag1 and Ag2, a coarser mesh of k-points may change the gradient by up to a quarter, or by 0.04 × 10²¹ V/m² where it is small.", "Where the asymmetry is near 1, Vzz's sign and axis say little."]}, "run_times": {"this_property": ["r²SCAN single point with electric field gradients (8 atoms, 2,816 k-points): 15 s on 16 vCPUs (AMD EPYC).", "r²SCAN single point with electric field gradients (8 atoms, 1,296 k-points): 26 s on 4 vCPUs (AMD EPYC).", "r²SCAN single point (8 atoms, 588 k-points): 22 s on 4 vCPUs (AMD EPYC).", "Together these used 7.2 vCPU-minutes."]}}